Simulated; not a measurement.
{"formula": "CaLuCuSe3", "space_group": "Cmcm", "property": "electric field gradients and quadrupole couplings", "method": {"name": "r²SCAN", "program": "dft", "known_error": "In our tests on 74 crystals, 83 quadrupole couplings of various elements lay typically 10% from the measured ones, and within 25% four times in five, though small ones can be far off."}, "notes": ["The gradients are for atoms at rest. Vzz is the tensor's principal value of largest size. A coupling is the size of eQVzz/h, for the isotope's tabulated quadrupole moment Q (Stone, IAEA, INDC(NDS)-0833, 2021). A site's number counts its element's sites in the structure's order.", "Spin–orbit coupling is left out, which can move the gradients at and beside Lu. In our tests it moved some heavy elements' by next to nothing, and Bi's in Bi₂Se₃ by over half.", "The remaining notes are on the crystal's structure and ground state.", "r²SCAN puts Cu's and Ag's filled d levels too high, so such a compound's gap is typically 0.6 to 1.1 eV too narrow, and can close."], "structure": {"cell": {"a": 3.954, "b": 13.141, "c": 10.42}, "sites": [["Ca", "4c", 0, 0.2431, 0.25], ["Lu", "4a", 0, 0, 0], ["Cu", "4c", 0, 0.525, 0.25], ["Se", "4c", 0, 0.9131, 0.25], ["Se", "8f", 0, 0.3595, 0.5686]], "relaxed_in": "r²SCAN", "starting_structure": "a calculated one, made by putting other elements into a structure from the Materials Project or the Crystallography Open Database and relaxing it with the learned potential PET-OMat"}, "values": {"sites": {"Ca": {"Vzz_1e21_V_per_m2": -1.34, "asymmetry": 0.71, "isotope": "43Ca", "quadrupole_coupling_size_MHz": 1.32, "highest_NQR_line_MHz": 0.268}, "Lu": {"Vzz_1e21_V_per_m2": 4.35, "asymmetry": 0.12, "isotope": "175Lu", "quadrupole_coupling_size_MHz": 367, "highest_NQR_line_MHz": 78.5}, "Cu": {"Vzz_1e21_V_per_m2": 1.3, "asymmetry": 0.28, "Vzz_axis": "along a", "isotope": "63Cu", "quadrupole_coupling_size_MHz": 6.89, "highest_NQR_line_MHz": 3.49}, "Se1": {"Vzz_1e21_V_per_m2": -6.41, "asymmetry": 0.49}, "Se2": {"Vzz_1e21_V_per_m2": 7.71, "asymmetry": 0.08}}}, "ground_state": {"method": "r²SCAN", "program": "dft", "energy_above_hull_meV_per_atom": 3, "magnetic_order": "none"}, "notes_on_the_results": {"notes": ["By Löwdin's projections, Cu's d orbitals hold 9.80 electrons, and dxy + dx²−y² − (dxz + dyz)/2 − dz² is −0.01, with z along the axis of Vzz. These counts move charge from anions to cations, so they compare only between sites with like neighbours, and to about 0.03 electron. A positive imbalance makes Vzz more positive, but uneven p orbitals, which aren't counted, often outweigh it."]}, "run_times": {"this_property": ["r²SCAN single point with electric field gradients (12 atoms, 180 k-points): 48 s on 4 vCPUs (Intel Xeon).", "r²SCAN single point (12 atoms, 180 k-points): 68 s on 4 vCPUs (Intel Xeon).", "Together these used 7.7 vCPU-minutes."]}}